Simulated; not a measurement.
{"formula": "Ba2P2Se6", "space_group": "P2_1/c", "property": "point defect", "of": {"defect": "Cl on Se's site", "site": ["Se", "4e", 0.1455, 0.2022, 0.9633]}, "method": {"name": "DD-RSH-CAM supercell at one k-point, with the atoms held where r²SCAN+rVV10 left them after a search in PBEsol, and corrected for its size", "program": "VASP 6.6.1, with our DFT code for the band gap and the permittivities, and pydefect 0.10.1 for the correction", "known_error": "Seventeen donors' levels were 0.19 eV from measured ones on average, but the six deeper than 0.1 eV were 0.4 off and the worst 1.7."}, "notes": ["VASP then ran DD-RSH-CAM on four of the defect's structures and on the perfect cell, with the atoms held. Those are the states that were stable in r²SCAN or might become so, and the hybrid hasn't tested any other charge. The valence-band top is the perfect cell's highest level, moved by r²SCAN's step from its k-point to the true top, and the gap of 3.6 eV is DD-RSH-CAM's by our DFT code. DD-RSH-CAM's share of exact exchange falls from 100% at short range to 18% at long range, which is the inverse of the crystal's electronic permittivity, and is half way between at 0.4 Å.", "Only the nearest neighbours are listed, so longer bonds may be left out.", "The remaining notes are on the crystal's structure and ground state.", "The gap in r²SCAN+rVV10 is typically 20 to 30% too narrow, by our tests."], "caution": "Some of these results are doubtful; see the notes after them.", "structure": {"cell": {"a": 7.045, "b": 7.857, "c": 12.437, "beta": 123.68}, "sites": [["Ba", "4e", 0.2099, 0.0921, 0.2499], ["P", "4e", 0.1049, 0.6117, 0.0598], ["Se", "4e", 0.1455, 0.2022, 0.9633], ["Se", "4e", 0.2839, 0.7063, 0.9734], ["Se", "4e", 0.3257, 0.5175, 0.2571]], "relaxed_in": "r²SCAN+rVV10", "starting_structure": "a measured one from the Crystallography Open Database"}, "values": {"host_band_gap_eV": 3.62, "stable_charges": [1, -1], "further_charges_may_be_stable": true, "transition_levels": [{"charges": "+1/-1", "above_valence_band_eV": 1.79, "below_conduction_band_eV": 1.82}]}, "ground_state": {"method": "r²SCAN+rVV10", "program": "our DFT code", "energy_above_hull_meV_per_atom": 0, "magnetic_order": "none"}, "notes_on_the_results": {"notes": ["Charges from +1 to −1 were calculated, in a supercell of 60 atoms whose images lie 10.6 Å apart. There, at one mean-value k-point, away from Γ, VASP relaxed twelve defect structures with PBEsol, and then, with r²SCAN+rVV10, the best at each charge that the defect held. A relaxation stops, often at its first step in the second functional, once it is predicted to gain under 4 meV more in the first or 8 meV in the second, and that gain is counted. One that runs out of steps may have up to 50 meV left. The size correction (after Kumagai and Oba) uses a static permittivity of 8.8 to 10.3 by axis. Of three sites it is on the one that is lowest at a charge of +1, by 0.02 and 0.07 eV in PBEsol. Its other charges were started only there, and on another site its levels may differ.", "As the Fermi level rises through the gap, the defect's charge goes from +1 to −1. (+1/−1) lies 1.79 eV above the valence-band top and 1.82 eV below the conduction-band bottom. It takes more than one electron at once, but there the charge 0 lies 0.08 eV higher, so near that a negative U isn't shown.", "Counting from the valence-band top, the study from r²SCAN+rVV10's energies, in HSE06's gap of 3.1 eV, has (+1/0) unsettled at 1.31 eV; (0/−1) at 1.53 eV. That puts (0/−1) 1.60 eV below HSE06's conduction-band bottom. That study's energy at a charge of 0 isn't plain r²SCAN's, whose self-interaction tends to spread a carrier. The trapped hole's energy is taken from its orbital, as calculated in the same structure without that carrier.", "At a charge of +1, it has 1 P at 2.18 Å, where Se had 1 P at 2.18 Å. At a charge of −1, it has 3 Ba at 3.07 to 3.23 Å, 1 P at 3.14 Å and 4 Se at 3.30 to 3.54 Å, where Se had 1 P at 2.18 Å, 1 Ba at 3.35 Å and 1 Se at 3.71 Å, and lies 0.9 Å off the site.", "With self-interaction taken out, the study in r²SCAN traps a hole 1.53 eV from the valence-band top, at a charge of 0. Methods can differ by half an eV or more on such a carrier, even on one structure.", "The remaining notes are on the crystal's structure and ground state.", "Learned potentials relaxed some other structures of this formula and put them higher, and DFT didn't calculate them, so one may still be lower."]}, "run_times": {"this_property": ["Our DFT code, r²SCAN DFPT permittivity and Born charges with their ground state (20 atoms, 36 k-points, further k-points of its own for the field's response): 67 s on 16 vCPUs (AMD EPYC).", "Our DFT code, RPA@r²SCAN dielectric matrix at one q-point with its ground state (20 atoms, 2 k-points, 2,389 empty bands, 100 eV screening cutoff): 1.9 min on 16 vCPUs (AMD EPYC).", "Our DFT code, DD-RSH-CAM single point (20 atoms, 24 k-points): 2.8 min on 32 vCPUs (AMD EPYC).", "Our DFT code, DD-RSH-CAM's screened stand-in single point with band energies (20 atoms, 24 k-points, bands at 3 k-points): 3.9 min on 32 vCPUs (AMD EPYC).", "Our DFT code, r²SCAN single point, 2 runs (20 atoms): 11 s (24 k-points) and 58 s (72 k-points) on 4 vCPUs (Intel Xeon).", "Our DFT code, r²SCAN single point with band energies, 2 runs (20 atoms, 24 k-points): 19 s (bands at 65 k-points) and 27 s (bands at 55 k-points) on 16 vCPUs (AMD EPYC).", "Our DFT code, r²SCAN single point with band energies, 2 runs (20 atoms): 26 s (24 k-points, bands at 15 k-points) and 27 s (36 k-points, bands at 4 k-points) on 4 vCPUs.", "Our DFT code, HSE06 single point with band energies (20 atoms, 24 k-points, bands at 3 k-points): 3.5 min on 32 vCPUs (AMD EPYC).", "Our DFT code, r²SCAN DFPT Γ-point phonons, permittivity and Born charges with their ground state (20 atoms, 36 k-points, further k-points of its own for the field's response): 2.4 min on 16 vCPUs (AMD EPYC).", "pydefect, finite-size charge corrections, 40 runs: 2 to 6 s each on 4 vCPUs, summing to 2.1 min.", "Its runs, timed or not, include those on the perfect crystal, and the semilocal search for the defect's structures."]}}